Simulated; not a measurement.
{"molecule": "Sb(OMe)3", "what": "The cross section and rate for the ionisation of trimethoxoantimony by electrons, with its polarisability, in the gas", "formula": "C3H9O3Sb", "ligands": {"OMe": "methoxo"}, "about": "Each species is calculated as one molecule in vacuum, in its lowest form found. Molecules are chosen to fill series, and some have never been made.", "series": ["The ions of M(OMe)3, in the gas", "The ions of SbX3, in the gas", "The ions of SbH₃₋ₙ(OMe)ₙ, in the gas", "The ions of SbCl₃₋ₙ(OMe)ₙ, in the gas", "The ions of Sb(OMe)ₙ, in the gas"], "method": {"structure": "The lowest form found of the neutral, a singlet, from starts that the learned potential OrbMol-v2 proposed. It was relaxed in ωB97X-D3(BJ), in PySCF.", "cross_section": "The binary-encounter-Bethe (BEB) model of Kim and Rudd (Phys. Rev. A 50, 3954), a formula with no fitted constant, on the binding and kinetic energies of Hartree–Fock orbitals from PySCF 2.15.1. Those are in def2-TZVP. The level with the largest share (76%) of the orbital that ωB97X-D3(BJ)'s ion lacks is moved to ωB97M-V's vertical ionisation energy, as is any that lies above that, and the others keep Hartree–Fock's energies, which are often too deep. The rates depend strongly on those levels, so they're rougher than the peak. It's the total over all the ions that a collision gives, but leaves out excitation followed by autoionisation. Orbitals of like energies are listed together. Atoms beyond Ne have that basis uncontracted, and SBKJC core potentials, after Huo and Kim (Chem. Phys. Lett. 319, 576). Ionisation from those cores is left out.", "on_G₀W₀'s_levels": "The same sum, on ωB97X-D3(BJ)'s orbitals in that basis, with their binding energies from PySCF's G₀W₀ (density-fitted, by analytic continuation), and with no level moved. Each estimates a band of the photoelectron spectrum, without spin–orbit coupling, though beyond about 20 eV a real band often breaks up into satellites. Levels that DFT puts deeper than 40 eV only keep DFT's energies, and are marked so. A level's make-up is Löwdin's, in the free atoms' orbitals.", "dipole_and_polarisability": "ωB97M-V without its VV10 term, in PySCF, with all electrons in x2c-TZVPPall and diffuse functions. The polarisability is the electronic part alone, from the dipole in small static fields."}, "checks_against_measurements": ["On 13 measured peak cross sections of main-group molecules (etchants, CO2 and halides of Si, Ga, Ge and Sn), BEB on Hartree–Fock's levels is off by a mean of 1.54 Å² (20.6%), and it misses the limits that were set beforehand (20% in values, 50% in their differences, and 85% of those with the right sign). Its mean signed error is -9.8%, and its largest is 3.71 Å². Its differences between related molecules are 38% off, and 10 of the 11 that are clearly not zero have the right sign. On those 13, BEB on G₀W₀'s levels is off by 22.7%, and misses the limits too. On 7 more (alcohols, oxides of nitrogen and C2H2), which are too few to judge, the two are off by 12.5% and 20.6%, or 16.1% and 19.5% with a rough value for SiMe4.", "The rates, and the cross sections away from the peak, aren't checked.", "On 240 measured photoelectron bands up to 20 eV, of 50 small closed-shell molecules with no metal (matched in order), G₀W₀ is off by a mean of 0.24 eV (1.6%) and at most 1.0 eV, which passes the limit of 3% that was set beforehand. On 58 measured first bands of closed shells, many with heavy atoms, G₀W₀ is off by a mean of 0.15 eV (1.3%) and at most 0.5 eV, which passes the limit of 3% that was set beforehand. Radicals' aren't checked.", "On 16 measured polarisabilities (of hydrides, halides, three metallocenes and OsO4), ωB97M-V is off by a mean of 0.31 Å³ (3.6%), which passes the limit of 6% that was set beforehand, as do its trends. It had no case like this one, so this counts as unchecked."], "vertical_ionisation_energy_eV": {"ωB97M-V": 9.82, "PBE0-D3(BJ)": 9.45, "r²SCAN-D4": 9.11, "B2GP-PLYP-D3(BJ)": 9.92, "CCSD(T)": 9.91}, "Hartree–Fock_orbitals_[binding_eV,kinetic_eV,electrons]": [[10.6, 32.0, 2, "moved to the ionisation energy"], [11.8, 53.9, 2], [12.1, 52.4, 4], [12.5, 48.7, 2], [12.9, 44.0, 2], [14.0, 42.8, 2], [15.9, 43.6, 2], [16.3, 35.7, 2], [16.3, 41.0, 4], [16.7, 38.6, 2], [17.4, 36.1, 6], [20.1, 35.3, 2], [24.7, 41.8, 4], [25.2, 38.1, 2], [35.8, 70.4, 4], [36.6, 65.4, 2], [306.8, 436.0, 6], [559.1, 794.5, 6]], "BEB_cross_section_Å²": {"10 eV": 0.0243, "12 eV": 0.322, "15 eV": 1.61, "20 eV": 4.67, "30 eV": 9.94, "50 eV": 14.7, "70 eV": 16.1, "100 eV": 16.0, "200 eV": 13.2, "500 eV": 7.91, "1000 eV": 4.84}, "its_peak": {"eV": 82, "Å²": 16.2}, "BEB_rate_coefficient_for_Maxwellian_electrons_m³_per_s": {"kT = 2 eV": {"value": 2.5e-16, "with_the_methods'_highest_and_lowest_ionisation_energies": [2.5e-16, 3.3e-16]}, "kT = 3 eV": {"value": 2.3e-15, "with_the_methods'_highest_and_lowest_ionisation_energies": [2.3e-15, 2.7e-15]}, "kT = 5 eV": {"value": 1.7e-14, "with_the_methods'_highest_and_lowest_ionisation_energies": [1.7e-14, 1.8e-14]}, "kT = 10 eV": {"value": 9.8e-14, "with_the_methods'_highest_and_lowest_ionisation_energies": [9.7e-14, 1e-13]}}, "on_G₀W₀'s_levels": {"G₀W₀_levels_[binding_eV,kinetic_eV,electrons,make-up]": [[10.1, 45.9, 2, "53% O 2p"], [10.3, 56.6, 2, "73% O 2p"], [10.6, 57.4, 2, "76% O 2p"], [10.9, 50.3, 2, "62% O 2p"], [11.2, 50.8, 2, "62% O 2p"], [11.7, 43.9, 2, "51% O 2p"], [12.8, 46.3, 2, "42% O 2p"], [14.8, 39.1, 4, "44% C 2p, 30% O 2p"], [15.0, 33.8, 2, "51% C 2p, 26% H 1s"], [15.2, 41.6, 2, "39% O 2p, 38% C 2p"], [15.4, 35.7, 2, "42% C 2p, 30% O 2p"], [15.8, 32.9, 2, "42% C 2p, 29% O 2p"], [16.0, 37.7, 4, "40% O 2p, 34% C 2p"], [18.3, 35.7, 2, "31% O 2p, 26% Sb 5s"], [22.0, 43.7, 4, "38% C 2s, 32% H 1s"], [22.5, 37.8, 2, "35% C 2s, 26% H 1s"], [30.2, 70.6, 4, "67% O 2s"], [30.9, 64.3, 2, "63% O 2s"], [280.7, 435.6, 6, "99% C 1s", "DFT's"], [522.7, 793.9, 6, "100% O 1s", "DFT's"]], "BEB_cross_section_Å²": {"12 eV": 0.632, "15 eV": 2.29, "20 eV": 6.21, "30 eV": 12.1, "50 eV": 17.3, "70 eV": 18.6, "100 eV": 18.3, "200 eV": 14.9, "500 eV": 8.87, "1000 eV": 5.41}, "its_peak": {"eV": 79, "Å²": 18.7}, "BEB_rate_coefficient_for_Maxwellian_electrons_m³_per_s": {"kT = 2 eV": 3.7e-16, "kT = 3 eV": 3.2e-15, "kT = 5 eV": 2.2e-14, "kT = 10 eV": 1.2e-13}, "agreement": "Its first level, at 10.08 eV, is 3% above ωB97M-V's vertical ionisation energy. Its peak is 15% above that on Hartree–Fock's levels, and its rate at kT = 3 eV is 40% above theirs."}, "in_ωB97M-V": {"dipole_moment_D": 1.24, "mean_polarisability_Å³": 13.2}, "atoms_in_ωB97X-D3(BJ)_Å": "Sb 0.000 0.000 0.000; C -2.112 1.628 -1.286; O -1.106 1.572 -0.288; H -3.073 1.246 -0.897; H -1.842 1.043 -2.182; H -2.252 2.679 -1.586; C 1.181 0.687 -2.567; O 0.420 -0.296 -1.887; H 1.405 0.314 -3.579; H 0.629 1.640 -2.662; H 2.143 0.897 -2.062; C -2.128 -1.813 -1.056; O -1.322 -1.405 0.041; H -2.317 -2.894 -0.962; H -3.098 -1.287 -1.041; H -1.634 -1.626 -2.023", "run_times": ["ωB97X-D3(BJ) relaxations of a neutral species, with its vibrations, and its single points in four functionals and with spin–orbit coupling, and its ions at that structure, its Hartree–Fock orbitals and its dipole in small fields, in PySCF (16 atoms): 654 s on 8 vCPUs (AMD EPYC).", "ωB97X-D3(BJ) single points of a neutral and its cation, with the neutral's Hartree–Fock orbitals and G0W0 levels, in PySCF (16 atoms): 105 s on 8 vCPUs (AMD EPYC)."]}